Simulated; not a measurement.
{"formula": "YSbSe3", "space_group": "P2_1/m", "property": "point defect", "of": {"defect": "Mn on Sb's site"}, "method": {"name": "r²SCAN+rVV10 supercell at one k-point, searched from several starting structures in PBEsol, corrected for its size, and set against HSE06's band edges", "program": "VASP 6.6.1, with our DFT code for the band edges and the permittivity, and pydefect 0.10.1 for the correction", "known_error": "Twenty-nine levels of Ti to Cu, nearly all in tetrahedral semiconductors, were 0.2 eV from measured ones on average, but both in gaps of over 3.5 eV were 0.8 too high; formation energies were 0.5 eV off for Schottky and Frenkel pairs, nearly all in halides, and a like calculation of neutral oxygen vacancies was 0.8 eV off."}, "notes": ["Charges from +4 to −2 were calculated, in a supercell of 50 atoms whose images lie 10.9 Å apart. There, at one mean-value k-point, away from Γ, VASP relaxed 39 defect structures with PBEsol, and then, with r²SCAN+rVV10, the best at each charge that the defect held. A relaxation stops, often at its first step in the second functional, once it is predicted to gain under 4 meV more in the first or 8 meV in the second, and that gain is counted. One that runs out of steps may have up to 50 meV left. The size correction (after Kumagai and Oba) uses a static permittivity of 8 to 28 by axis.", "Where Mn has a partly filled d or f shell, its levels are less sure, since r²SCAN misplaces such a shell.", "Only the nearest neighbours are listed, so longer bonds may be left out.", "The remaining notes are on the crystal's structure and ground state.", "Without spin–orbit coupling, a narrow gap in r²SCAN+rVV10 of a compound of Sb, Te, Hg or Tl can be too wide as well as too narrow."], "caution": "Some of these results are doubtful; see the notes after them.", "values": {"host_band_gap_eV": 1.33, "stable_charges": [0, -1], "further_charges_may_be_stable": true, "transition_levels": [{"charges": "0/-1", "above_valence_band_eV": null, "below_conduction_band_eV": null}], "formation_energy_with_fermi_level_at_valence_band_top_eV": {"0": null, "-1": 0.92}, "formation_energy_with_fermi_level_in_mid_gap_eV": 0.25, "growth_for_these_energies": {"favours_the_defect": "most", "chemical_potentials_from_elements_at_0_K_eV": {"Mn": -1.64, "Sb": -0.37}, "in_equilibrium_with": ["the phases into which the crystal would decompose, in its place", "solid Sb₂Se₃ from the Materials Project", "solid Y₂Se₃ from the Materials Project", "solid Y₈Se₁₅ (structure by analogy)", "solid MnSb₂Se₄ from the Materials Project"]}, "unpaired_electrons": {"-1": 5}}, "structure": {"cell": {"a": 7.237, "b": 4.044, "c": 9.69, "beta": 90.37}, "sites": [["Y", "2e", 0.0745, 0.25, 0.1839], ["Sb", "2e", 0.4128, 0.25, 0.7979], ["Se", "2e", 0.1, 0.25, 0.6569], ["Se", "2e", 0.4211, 0.25, 0.3424], ["Se", "2e", 0.7718, 0.25, 0.9921]], "relaxed_in": "r²SCAN+rVV10", "starting_structure": "a calculated one from the Alexandria database"}, "ground_state": {"method": "r²SCAN+rVV10", "program": "our DFT code", "energy_above_hull_meV_per_atom": 30, "magnetic_order": "none"}, "notes_on_the_results": {"notes": ["Aligned by the mean electrostatic potential, HSE06's valence-band top lies 0.14 eV below r²SCAN+rVV10's, and its conduction-band bottom 0.16 eV above r²SCAN+rVV10's, whose gap is 1.03 eV with the supercell's settings. These values leave out spin–orbit coupling, which narrows the ground state's gap by 0.05 eV. Unless it is said below, a deep level stays put while those edges move, so its depth changes by that edge's shift.", "The level (0/−1) isn't given: a further hole may well be held like the one before it, but this method can't show how deeply. It isn't known whether the defect can turn positive.", "At a charge of −1, with five unpaired electrons and 96% of the atoms' spin on one Mn, it has 6 Se at 2.52 to 3.38 Å, where Sb had 6 Se at 2.64 to 3.20 Å.", "These energies put the crystal 30 meV per atom above its competing phases of other formulas, so it is taken as level with them, which narrows the chemical potentials' range or fixes them.", "These further numbers aren't settled. A state at a charge of 0 isn't counted, since some of the charge is in a band. If it is counted, then by r²SCAN+rVV10's own states, at +4, +2, +1, 0, −1 and −2, (0/−1) lies 0.18 eV inside the valence band. A carrier in a wide orbital is counted from its band edge there, and moves with it from r²SCAN to HSE06. The energy of so spread a hole depends on the cell. At its one k-point, the perfect crystal's highest filled level lies 0.25 eV below the valence-band top.", "These numbers aren't settled, and are only for information. With the Fermi level at the valence-band top, the formation energy came out at 0.88 eV or less at a charge of 0. A bound isn't a run's energy, but that of the next charge with a weakly bound carrier added.", "With the Fermi level at the valence-band top, the formation energy is 4.79 eV at a charge of +4, 3.85 eV at +2 and 5.73 eV at −2. By these runs those charges are never stable, and in a larger cell the defect may not keep them.", "Elemental Mn is taken as antiferromagnetic, body-centred cubic δ-Mn. That came out below α-Mn, the real form at room temperature, in the collinear magnetic orders that we calculated. With the Fermi level less than 0.42 eV below the conduction-band bottom its energy is below zero, so it would form until it had pushed the Fermi level back."]}, "run_times": {"this_property": ["Our DFT code, r²SCAN single point, 2 runs (10 atoms): 13 s (36 k-points) and 20 s (140 k-points) on 4 vCPUs (AMD EPYC).", "Our DFT code, r²SCAN single point with band energies (10 atoms, 36 k-points, bands at 86 k-points): 12 s on 16 vCPUs (AMD EPYC).", "Our DFT code, r²SCAN single point with band energies, 2 runs (10 atoms, 36 k-points): 12 s (bands at 22 k-points) and 22 s (bands at 29 k-points) on 4 vCPUs (AMD EPYC).", "Our DFT code, HSE06 single point with band energies (10 atoms, 72 k-points, bands at 3 k-points): 4.0 min on 16 vCPUs (Intel Xeon).", "Our DFT code, r²SCAN single point with band energies (10 atoms, 72 k-points, bands at 4 k-points): 11 s on 4 vCPUs (Intel Xeon 6975P-C).", "Our DFT code, r²SCAN DFPT Γ-point phonons, permittivity and Born charges with their ground state (10 atoms, 96 k-points, further k-points of its own for the field's response): 68 s on 16 vCPUs (AMD EPYC).", "pydefect, finite-size charge corrections, 40 runs: 2 to 5 s each on 4 vCPUs, summing to 1.7 min.", "Its runs, timed or not, include those on the perfect crystal, and any on an element, but not those behind its hull of competing phases."]}}